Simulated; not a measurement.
{"formula": "Ba2AlPaS6", "space_group": "Fm-3m", "property": "spin–orbit splittings at the band edges", "method": {"name": "r²SCAN with spin–orbit coupling", "program": "dft", "known_error": "In our tests on 11 semiconductors with no atom heavier than tellurium, r²SCAN's split-off energies were typically 5% under the measured ones (in Carrier and Wei, arXiv:cond-mat/0403409), while its gaps are usually too narrow, and its spin splittings have had only one test against measurement (Sakano et al., arXiv:1205.3005)."}, "notes": ["The bands, and so the gap, were made self-consistent with spin–orbit coupling, with no atom moved.", "The crystal has an inversion, which with time reversal keeps every level twofold, so no band's spins are split.", "The remaining notes are on the crystal's structure and ground state.", "Few compounds of Pa have been made, so a missing competing phase is likelier than usual.", "The gap in r²SCAN+rVV10 is typically 20 to 30% too narrow, by our tests.", "With spin–orbit coupling a gap in r²SCAN+rVV10 is usually too narrow, so it needn't be nearer the real one than the gap without."], "structure": {"cell": {"a": 9.938}, "sites": [["Ba", "8c", 0.25, 0.25, 0.25], ["Al", "4a", 0, 0, 0], ["Pa", "4b", 0.5, 0.5, 0.5], ["S", "24e", 0.2397, 0, 0]], "relaxed_in": "r²SCAN+rVV10", "starting_structure": "a calculated one from the Alexandria database"}, "values": {"r²SCAN_gap_without_the_coupling_eV": 1.6, "r²SCAN_gap_with_the_coupling_eV": 1.47, "valence_top_at": "Γ", "conduction_bottom_at": "L", "valence_split_off_energy_eV": 0.046, "valence_spin_splitting_meV": 0, "valence_spin_splitting_coefficient_α_eV_Å": 0, "conduction_spin_splitting_meV": 0, "conduction_spin_splitting_coefficient_α_eV_Å": 0}, "ground_state": {"method": "r²SCAN+rVV10", "program": "dft", "energy_above_hull_meV_per_atom": 24, "magnetic_order": "none"}, "notes_on_the_results": {"notes": ["Without the coupling, the valence edge at Γ is a threefold level. With it, the edge there is fourfold, counting spins, and a twofold level lies 46 meV lower, which is the split-off energy.", "Without the coupling, the conduction edge isn't a threefold level that lies clear of the other bands, so it gets no split-off energy."]}, "run_times": {"this_property": ["r²SCAN single point, 2 runs (10 atoms): 6 s (4×4×4 k-mesh) and 10 s (6×6×6 k-mesh) on 4 vCPUs (Intel Xeon).", "r²SCAN single point with band energies, 2 runs (10 atoms, 4×4×4 k-mesh): 8 s (bands at 5 k-points) and 10 s (bands at 20 k-points) on 4 vCPUs (Intel Xeon).", "r²SCAN+SOC single point with band energies (10 atoms, 4×4×4 k-mesh, with a search for the band edges over many further k-points): 4 s on 16 vCPUs (AMD EPYC).", "Together these used 3.3 vCPU-minutes."]}}